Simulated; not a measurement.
{"formula": "HfZrAu", "space_group": "P4/mmm", "property": "electric field gradients and quadrupole couplings", "method": {"name": "r²SCAN", "program": "dft", "known_error": "These runs use's own PAW data, which differ from the ground state's."}, "notes": ["The gradients are for atoms at rest. Vzz is the tensor's principal value of largest size. A coupling is the size of eQVzz/h, for the isotope's tabulated quadrupole moment Q (Stone, IAEA, INDC(NDS)-0833, 2021). A site's number counts its element's sites in the structure's order.", "Spin–orbit coupling is left out, which can move the gradients at and beside Hf and Au. In our tests it moved some heavy elements' by next to nothing, and Bi's in Bi₂Se₃ by over half."], "caution": "Some of these results are doubtful; see the notes after them.", "structure": {"cell": {"a": 3.261, "c": 11.69}, "sites": [["Hf", "2g", 0, 0, 0.341], ["Zr", "2h", 0.5, 0.5, 0.1629], ["Au", "1a", 0, 0, 0], ["Au", "1d", 0.5, 0.5, 0.5]], "relaxed_in": "r²SCAN", "starting_structure": "a calculated one from the Open Quantum Materials Database"}, "values": {"sites": {"Hf": {"Vzz_1e21_V_per_m2": 3.52, "asymmetry": 0.0, "isotope": "177Hf", "quadrupole_coupling_size_MHz": 287, "highest_NQR_line_MHz": 61.5}, "Zr": {"Vzz_1e21_V_per_m2": 0.09, "asymmetry": 0.0, "isotope": "91Zr", "quadrupole_coupling_size_MHz": 0.367, "highest_NQR_line_MHz": 0.11}, "Au1": {"Vzz_1e21_V_per_m2": -21.6, "asymmetry": 0.0, "Vzz_axis": "along c", "isotope": "197Au", "quadrupole_coupling_size_MHz": 286, "highest_NQR_line_MHz": 143}, "Au2": {"Vzz_1e21_V_per_m2": -23.9, "asymmetry": 0.0, "Vzz_axis": "along c", "isotope": "197Au", "quadrupole_coupling_size_MHz": 317, "highest_NQR_line_MHz": 158}}}, "ground_state": {"method": "r²SCAN", "program": "dft", "energy_above_hull_meV_per_atom": 5, "magnetic_order": "none"}, "notes_on_the_results": {"notes": ["By Löwdin's projections in the DFT code, Au1's d orbitals hold 9.58 electrons, and dxy + dx²−y² − (dxz + dyz)/2 − dz² is 0.00, with z along the axis of Vzz; Au2's d orbitals hold 9.53 electrons, and dxy + dx²−y² − (dxz + dyz)/2 − dz² is 0.00, with z along the axis of Vzz. These counts move charge from anions to cations, so they compare only between sites with like neighbours, and to about 0.03 electron. A positive imbalance makes Vzz more positive, but uneven p orbitals, which aren't counted, often outweigh it.", "The gradient at Au1 and Au2 is less sure than the known error says. Those of linear gold(I) were 11 to 38% too small, and those of square-planar gold(III) up to 1.9 mm/s off, most of all where the measured one is near zero.", "At Hf and Zr, a coarser mesh of k-points may change the gradient by up to a quarter, or by 0.04 × 10²¹ V/m² where it is small.", "The remaining notes are on the crystal's structure and ground state.", "The crystal lies 5 meV per atom above another structure of this formula, one from OQMD in space group I4mm."]}, "run_times": {"this_property": ["r²SCAN single point with electric field gradients (6 atoms, 3,240 k-points): 3.0 min on 4 vCPUs (Intel Xeon).", "r²SCAN single point with electric field gradients on a coarser k-mesh as a check (6 atoms, 1,536 k-points): 73 s on 4 vCPUs (Intel Xeon).", "r²SCAN single point (6 atoms, 726 k-points): 16 s on 4 vCPUs (AMD EPYC).", "Together these used 18 vCPU-minutes."]}}